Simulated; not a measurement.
{"formula": "LaSiAs3", "space_group": "Pna2_1", "property": "spin–orbit splittings at the band edges", "method": {"name": "r²SCAN with spin–orbit coupling", "program": "dft", "known_error": "In our tests on 11 semiconductors with no atom heavier than tellurium, r²SCAN's split-off energies were typically 5% under the measured ones (in Carrier and Wei, arXiv:cond-mat/0403409), while its gaps are usually too narrow, and its spin splittings have had only one test against measurement (Sakano et al., arXiv:1205.3005)."}, "notes": ["The bands, and so the gap, were made self-consistent with spin–orbit coupling, with no atom moved."], "caution": "The crystal's structure or ground state is in some doubt; see the notes after the results.", "values": {"r²SCAN_gap_without_the_coupling_eV": 0.13, "r²SCAN_gap_with_the_coupling_eV": 0.0}, "structure": {"cell": {"a": 6.126, "b": 26.546, "c": 5.998}, "sites": [["La", "4a", 0.0185, 0.091, 0.0006], ["La", "4a", 0.0192, 0.4026, 0.5], ["Si", "4a", 0.0642, 0.7942, 0.0808], ["Si", "4a", 0.1101, 0.2916, 0.0789], ["As", "4a", 0.0128, 0.3736, 0.998], ["As", "4a", 0.0234, 0.7888, 0.4718], ["As", "4a", 0.0227, 0.1233, 0.4979], ["As", "4a", 0.0714, 0.2851, 0.4704], ["As", "4a", 0.1993, 0.5021, 0.2139], ["As", "4a", 0.2011, 0.5021, 0.7936]], "relaxed_in": "r²SCAN", "starting_structure": "a calculated one from the Materials Project"}, "ground_state": {"method": "r²SCAN", "program": "dft", "energy_above_hull_meV_per_atom": 5, "magnetic_order": "none"}, "notes_on_the_results": {"notes": ["With the coupling any gap is under 0.05 eV in this functional, so there are no band edges to tell of.", "The remaining notes are on the crystal's structure and ground state.", "Learned potentials relaxed some other structures of this formula and put them higher, and DFT didn't calculate them, so one may still be lower.", "In r²SCAN, a gap as narrow as this crystal's is often half the real one, or less."]}, "run_times": {"this_property": ["r²SCAN+SOC single point with band energies (40 atoms, 25 k-points, with a search for the band edges over many further k-points): 12 min on 16 vCPUs (AMD EPYC)."]}}